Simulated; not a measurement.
{"property": "adsorption energy", "adsorbate": "HfCp2Cl2", "adsorbate_name": "dichlorobis(cyclopentadienyl)hafnium", "adsorbate_formula": "C10H10Cl2Hf", "surface": "amorphous SiO₂ with 4.1 OH per nm²", "series": ["Adsorption of compounds of Hf on amorphous SiO₂ with 4.1 OH per nm², changing the ligands", "Adsorption of HfCp2Cl2 on hydroxylated amorphous oxides, changing the oxide", "Adsorption of HfCp2Cl2 on the metals, nitrides and oxides that meet in selective deposition, changing the surface", "Adsorption of HfCp2Cl2 on amorphous SiO₂, changing how the surface is ended"], "definition": "The energy of the slab with one adsorbate, less those of the relaxed clean slab and the free adsorbate, so that a negative one means binding. It has no zero-point, thermal or spin–orbit term.", "method": "Plane-wave PAW DFT, with a dipole correction and Gaussian smearing of 0.01 eV, extrapolated to none. r²SCAN+rVV10 relaxed the slabs at a cutoff of 570 eV with the Γ point. rev-vdW-DF2, RPBE-D3, HSE06-D3 and ωB97M-V are self-consistent single points on those structures, at 510 eV (570 for ωB97M-V). D3 is the dftd3 library's, with zero damping for RPBE and Becke–Johnson damping for HSE06. The free adsorbate is in a box, at Γ, relaxed from a conformer that the learned potential OrbMol chose. The DFT code's cutoffs are the middle of a smooth edge, and its single points have its search for lower electronic states. The slab's runs have no spin, and that with the adsorbate was tested for a magnetic state.", "slab": "The slab was cut from a glass that the learned potential PET-MAD-S 1.6 quenched from the melt, and that r²SCAN+rVV10 relaxed to zero stress. Its lower part is held, and the cut bonds there are capped with H or OH. That potential chose which silanols to condense, and annealed the top, and r²SCAN+rVV10 then chose among several forms. Its cell has 60 O, 29 Si and 12 H, and one adsorbate on one side, which is 0.69 per nm².", "search": "The learned potential PET-MAD with D3 and another learned potential proposed poses from 240 starts and 48 further moves. DFT took a few steps in 14 trials, and went on to relax 5. The search was for the whole molecule, and didn't look for its reactions, whose products may lie much lower. A further search with PET-MAD, from 80 more starts, let the molecule's ligands slip on its metal, and DFT's trials include its best whole poses. Starts were put in contact, so a barrier may lie between the gas and a structure here.", "known_errors": "Against 14 measured energies of small molecules on hydroxylated silica, r²SCAN+rVV10 failed our check. It missed them by 0.51 eV on average (95% of their mean), mostly binding too strongly, and changes between like cases by 0.30 eV (326%). The other methods' errors in the energies were 83% in rev-vdW-DF2, 78% in RPBE-D3, 101% in HSE06-D3 and 93% in ωB97M-V. All but one of those cases set a powder against the best site of a small patch of glass, which has deep hollows and strained Si. They leave out additions across a Si–O bond, by a rule made after the first results. On quartz, the one crystal, r²SCAN+rVV10's error was 5%. None of those adsorbates had Cl or Hf. In 76 adsorptions of molecules on silicon and, less often, its oxide and nitride, mostly weak ones, the mean differences from our values corrected to CCSD(T) were 8% (0.05 eV) for r²SCAN+rVV10, 10% for rev-vdW-DF2, 12% for ωB97M-V, 15% for RPBE-D3 and 17% for HSE06-D3. In 70 random cases, two searches that were at least as thorough as this one differed by over 0.05 eV in five (by up to 1.2 eV, or about 50%), and in a sixth only one of them found a minimum with the molecule whole. So a lower structure is missed in a few per cent or more. In 25 cases, 1.3 to 2 times the area moved the energy by 0.02 eV on average (1%), and 0.19 at most. In 27 cases on nine crystalline faces, a slab half as thick again moved it by 0.01 eV on average (1%) and 0.08 at most, but on rutile TiO₂(110) the thickness moved it by up to 0.3 eV (12%). ", "notes": ["This is one patch of 1.5 nm² of one glass, whose sites differ from each other and from other patches'. It has strained small rings, and hollows about 5 Å deep.", "The energies here count from a higher, metastable form."], "adsorption_energy_eV": {"r²SCAN+rVV10": -1.27, "rev-vdW-DF2": -1.16, "RPBE-D3": -1.2, "HSE06-D3": -1.44, "ωB97M-V": -1.34}, "agreement": "The 5 functionals agree on the sign. They span 0.28 eV, or 22% of r²SCAN+rVV10's value.", "log10_of_the_desorption_rate_per_s": {"about": "Only an estimate, which takes the binding energy for the barrier. Its prefactor of 1e16 per second is assumed, and could be off by two or three powers of ten. Each 0.1 eV of error in the energy is about another, and r²SCAN+rVV10 mostly binds too strongly, so the true rate is probably higher, and may lie outside the range. A reaction may come first.", "150 °C": {"r²SCAN+rVV10": 1, "range_over_the_functionals": [-1, 2]}, "300 °C": {"r²SCAN+rVV10": 5, "range_over_the_functionals": [3, 6]}}, "in_r²SCAN+rVV10": {"geometry": {"about": "A bond here is a distance within 0.4 Å of the sum of two covalent radii, or 0.3 Å with H.", "binding": "No atom of it is within bonding distance of the surface. It accepts 2 hydrogen bonds.", "hydrogen_bonds_ang": [{"surface O–H···Cl": 2.19}, {"surface O–H···Cl": 2.21}], "height_of_its_lowest_Cl_over_the_outermost_O_ang": -0.68, "its_most_changed_bonds_free_and_adsorbed_ang": {"Hf–Cl": [[2.396, 2.474], [2.395, 2.392]], "Hf–C": [[2.525, 2.454], [2.494, 2.474], [2.506, 2.489], [2.485, 2.47]], "C–C": [[1.408, 1.422], [1.421, 1.408], [1.418, 1.406], [1.408, 1.418]]}, "largest_move_in_the_slab_but_for_H_ang": {"O": 0.17}, "shortest_distance_to_its_periodic_images_ang": 6.34}, "parts_of_the_energy_eV": {"straining_the_slab": 0.2, "straining_the_adsorbate": 0.05, "between_its_periodic_images_without_the_slab": -0.02, "joining_the_two_in_those_shapes": -1.5}, "rVV10's_term_within_the_whole_eV": -0.59, "bader_charges_e": {"net_on_the_adsorbate's_atoms": 0.07, "at_its_closest_bonds_before_and_after": {"surface H (which had bonds to 1 O)": [0.62, 0.63], "adsorbate Cl (which had bonds to 1 Hf)": [-0.67, -0.69]}}, "dipole_of_the_free_adsorbate_debye": 4.33, "shift_of_the_vacuum_level_on_adsorption_eV": -0.11, "structure": {"about": "In Å, from the slab's nearest atom, with z along the outward normal.", "cell_ang": [[12.048, 0.0, 0.0], [-0.184, 12.041, 0.0], [0.0, 0.0, 32.0]], "adsorbate": ["Hf 3.10 -1.09 1.41", "C 4.76 -2.90 1.78", "C 4.26 -2.50 3.05", "C 2.91 -2.90 3.13", "C 2.55 -3.49 1.91", "C 3.69 -3.49 1.07", "H 5.76 -2.75 1.41", "H 4.83 -2.02 3.83", "H 2.25 -2.73 3.97", "H 1.57 -3.87 1.65", "H 3.74 -3.86 0.05", "C 4.31 1.05 1.82", "C 5.27 0.10 1.42", "C 5.00 -0.25 0.07", "C 3.89 0.51 -0.36", "C 3.45 1.30 0.72", "H 4.22 1.49 2.80", "H 6.08 -0.29 2.02", "H 5.56 -0.95 -0.53", "H 3.45 0.46 -1.34", "H 2.59 1.95 0.74", "Cl 1.51 -1.53 -0.43", "Cl 1.47 -0.13 2.86"], "nearest_atoms_of_the_slab": ["H 0.00 0.00 0.00", "H 0.05 -3.15 -0.11", "O 7.65 -1.98 0.25", "H 7.91 -1.05 0.11", "O 2.19 2.45 -2.23", "O 1.94 -0.12 -3.34", "O 4.98 -6.06 -0.99", "O 6.49 -3.99 -0.95", "O -0.53 -3.93 -0.16", "O 0.38 3.05 -0.52", "O 7.39 -1.99 -2.39", "Si 7.69 -2.91 -1.06", "Si 1.39 1.42 -3.21", "O 3.17 -5.13 -2.66", "O -0.73 0.63 -0.07", "Si 1.40 3.74 -1.58", "Si 3.78 -6.48 -1.98", "O 8.62 0.37 -0.30", "O 2.52 4.78 -1.05", "Si 6.38 -5.48 -1.54", "O 2.19 -2.80 -3.71", "O -1.10 -2.90 -2.53", "O 4.35 2.31 -4.35", "Si -0.64 1.90 -1.09", "O 7.33 2.64 -0.55", "Si 1.53 -1.41 -4.27", "O -0.11 1.42 -2.58"]}}, "orbital_levels_from_the_vacuum_eV": {"about": "A thin slab's edges differ from a thick crystal's, and may be those of either face. An empty level within 1.2 eV of the vacuum is left out.", "r²SCAN+rVV10": {"clean_slab_over_the_whole_zone": {"highest_filled": -8.15, "lowest_empty": -1.94}, "free_adsorbate": {"highest_filled": -6.08, "lowest_empty": -2.2}, "with_the_adsorbate_on_the_mesh": {"highest_filled": -6.28, "lowest_empty": -2.7, "shares_of_those_on_the_adsorbate": [0.99, 0.98]}}, "HSE06": {"clean_slab_over_the_whole_zone": {"highest_filled": -9.09, "lowest_empty": -1.75}, "free_adsorbate": {"highest_filled": -6.53, "lowest_empty": -1.86}, "with_the_adsorbate_on_the_mesh": {"highest_filled": -6.71, "lowest_empty": -2.32, "shares_of_those_on_the_adsorbate": [0.99, 0.97]}}}, "runs_below": "They are those on the slab with its adsorbate, and any that ran out of memory. The references' had like inputs, and are left out with their warnings. The first steps were stopped after six on purpose, which the DFT code can call a failure.", "run_times": ["relaxations with a learned potential, and not DFT (124 atoms): 73 s on one shared H100.", "search for poses with the learned potential PET-MAD-S 1.6.0 and D3, 2 runs (124 atoms): 1,721 to 2,298 s each on 16 vCPUs (AMD EPYC, Intel Xeon).", "r²SCAN+rVV10 first steps from several poses in the DFT code, 4 runs (124 atoms): 230 to 779 s each on 8 vCPUs (AMD EPYC, Intel Xeon).", "r²SCAN+rVV10 relaxation, 6 runs (124 atoms): 138 to 593 s each on 8 vCPUs (AMD EPYC, Intel Xeon).", "run in the DFT code that needed more memory, 2 runs: 134 to 146 s each on 8 vCPUs (AMD EPYC).", "r²SCAN+rVV10 single point, 2 runs (124 atoms): 96 to 163 s each on 16 vCPUs (AMD EPYC).", "rev-vdW-DF2 and RPBE single points (124 atoms): 66 s on 8 vCPUs (AMD EPYC).", "HSE06 single point (124 atoms): 13 s on one H200.", "ωB97M-V single point (124 atoms): 27 s on one H200."]}